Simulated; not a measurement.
{"material": "amorphous Si₀.₇Al₀.₃O₁.₈₅ on GaAs", "family": "amorphous insulators on silicon, germanium and other cubic channels", "design": {"channel": "GaAs", "host": "Si", "guest": "Al", "share": 0.3, "nitrogen": 0}, "what": "one periodic stack of amorphous Si₀.₇Al₀.₃O₁.₈₅ and GaAs(001), with two interfaces", "formula": "Al16Ga48As40O110Si37", "method": "A stack is periodic, with two abrupt interfaces on GaAs(001), and has no native oxide, interlayer, hydrogen or fixed charge. Both of the channel's faces end in Ga. The insulator has just enough extra anions to take the electrons of the faces' cut bonds. The insulator was melted and quenched between the faces by the learned potential PET-MAD, with every mass set to 25 u, under restraints that keep the channel whole, its back bonds free of anions, the anions apart and the film unpolarised. Then r²SCAN relaxed it for up to about eight steps at one k-point, with the channel's inner planes held, and lined up the two sides by the potentials at their atoms. The insulator's edges are medians over 6 cells of the glass alone, which PET-MAD quenched and r²SCAN relaxed. They are from PBE0 with 1/ε∞ of exact exchange, in one snapshot of PET-MAD's zero-point and 300 K vibrations. The channel's edges are HSE06's at r²SCAN's lattice, with the valence edge raised as spin–orbit coupling raises r²SCAN's. The code is our DFT code, but for the channel's lattice and spin–orbit shift and the glass's ε∞, which are VASP's.", "check_against_measurements": {"summary": "This method failed its check, against internal photoemission from one group on 12 channels and photoemission from seven groups on silicon. Between channels, a change in the insulator's conduction edge over the channel's valence edge was 0.68 eV off (root mean square), where 0.5 was allowed and predicting no change gives 0.70. A change of insulator was 0.69 eV off for electrons, against 0.64, and 0.87 for holes, against 0.92. Without silica, both were about twice as far off as predicting no change. Against internal photoemission, the conduction edges of insulators other than silica lay 0.5 eV too low on silicon, on average, and 0.5 eV too high on germanium. Barriers for holes were 0.7 eV too high on average, and Al₂O₃'s and HfO₂'s on silicon 0.9 to 2.3 eV too high. Nine of the alloy channels weren't compared, SiGe among them. The channel's gap, which the barrier for electrons subtracts, is unchecked, as are the density, the permittivity and the bonds.", "properties": {}}, "caveats": ["The potential feels no long-range field, and it sets where the ions near the interface end up, and so the interface's dipole. Melting eight pairs again in r²SCAN moved their mean barriers by up to 0.7 eV, and the standard errors leave that out.", "A stack has a gap if r²SCAN gives it over 0.3 eV at its one k-point. The others are averaged in, and the mean is unsound if they are the majority.", "By our own rule, a cell is partly crystallised if its cations' strongest Bragg peak is over half a perfect crystal's. Glassy ones have 0.15 to 0.4 of it, and some lie between.", "The hybrid's gaps of these glasses can miss those of real films by about 2 eV either way. Silica's is 9.9 eV against a measured 8.9 (Afanas'ev and Stesmans, 2000)."], "this_stack": {"electron_barrier_ev": 2.761, "hole_barrier_ev": 4.943, "r2scan_gap_at_one_k_point_ev": 1.646}, "mean_of_all_stacks": {"electron_barrier_ev": 3.763, "hole_barrier_ev": 3.944, "percent_with_a_gap": 90.0}, "partly_crystallised": false, "strongest_bragg_peak_of_the_cations": 0.241, "mean_atom_of_the_channel_faces": {"bonds_to_insulator_anions": 2.0, "bonds_to_insulator_cations": 0.188, "bonds_along_the_face": 0.0, "share_with_under_four_bonds": 0.125}, "largest_force_left_ev_angstrom": 0.156, "quench_ps": 13.8, "structure_from_learned_potential": {"lattice_angstrom": [[11.336, 0.0, 0.0], [0.0, 11.336, 0.0], [0.0, 0.0, 33.099]], "sites_fractional": [["Ga", 0.0259, 0.0145, 0.4308], ["Ga", 0.2421, 0.2333, 0.4103], ["Ga", 0.9836, 0.5112, 0.4284], ["Ga", 0.2651, 0.7597, 0.431], ["Ga", 0.4827, 0.0016, 0.419], ["Ga", 0.7838, 0.2925, 0.4321], ["Ga", 0.536, 0.5453, 0.4308], ["Ga", 0.74, 0.7457, 0.4298], ["As", 0.1274, 0.3939, 0.3864], ["As", 0.3815, 0.1285, 0.3722], ["As", 0.1246, 0.8701, 0.3852], ["As", 0.3855, 0.6356, 0.3863], ["As", 0.6302, 0.3849, 0.3885], ["As", 0.8841, 0.136, 0.3901], ["As", 0.6271, 0.8792, 0.3858], ["As", 0.8773, 0.639, 0.3837], ["Ga", 0.003, 0.2549, 0.3432], ["Ga", 0.243, 0.9934, 0.3398], ["Ga", 0.0036, 0.7527, 0.3409], ["Ga", 0.2599, 0.5099, 0.343], ["Ga", 0.5161, 0.2648, 0.3407], ["Ga", 0.7568, 0.0075, 0.3446], ["Ga", 0.5037, 0.7551, 0.3417], ["Ga", 0.7515, 0.5041, 0.3436], ["As", 0.125, 0.125, 0.2997], ["As", 0.375, 0.375, 0.2997], ["As", 0.125, 0.625, 0.2997], ["As", 0.375, 0.875, 0.2997], ["As", 0.625, 0.125, 0.2997], ["As", 0.875, 0.375, 0.2997], ["As", 0.625, 0.625, 0.2997], ["As", 0.875, 0.875, 0.2997], ["Ga", 0.0, 0.0, 0.2569], ["Ga", 0.25, 0.25, 0.2569], ["Ga", 0.0, 0.5, 0.2569], ["Ga", 0.25, 0.75, 0.2569], ["Ga", 0.5, 0.0, 0.2569], ["Ga", 0.75, 0.25, 0.2569], ["Ga", 0.5, 0.5, 0.2569], ["Ga", 0.75, 0.75, 0.2569], ["As", 0.125, 0.375, 0.2141], ["As", 0.375, 0.125, 0.2141], ["As", 0.125, 0.875, 0.2141], ["As", 0.375, 0.625, 0.2141], ["As", 0.625, 0.375, 0.2141], ["As", 0.875, 0.125, 0.2141], ["As", 0.625, 0.875, 0.2141], ["As", 0.875, 0.625, 0.2141], ["Ga", 0.0, 0.25, 0.1712], ["Ga", 0.25, 0.0, 0.1712], ["Ga", 0.0, 0.75, 0.1712], ["Ga", 0.25, 0.5, 0.1712], ["Ga", 0.5, 0.25, 0.1712], ["Ga", 0.75, 0.0, 0.1712], ["Ga", 0.5, 0.75, 0.1712], ["Ga", 0.75, 0.5, 0.1712], ["As", 0.125, 0.125, 0.1284], ["As", 0.375, 0.375, 0.1284], ["As", 0.125, 0.625, 0.1284], ["As", 0.375, 0.875, 0.1284], ["As", 0.625, 0.125, 0.1284], ["As", 0.875, 0.375, 0.1284], ["As", 0.625, 0.625, 0.1284], ["As", 0.875, 0.875, 0.1284], ["Ga", 0.9953, 0.9999, 0.0835], ["Ga", 0.2375, 0.2614, 0.0847], ["Ga", 0.9948, 0.4984, 0.0825], ["Ga", 0.2443, 0.7548, 0.087], ["Ga", 0.4925, 0.0099, 0.0877], ["Ga", 0.7538, 0.2505, 0.0822], ["Ga", 0.4974, 0.5036, 0.0873], ["Ga", 0.7498, 0.7553, 0.085], ["As", 0.1086, 0.3697, 0.0373], ["As", 0.368, 0.1343, 0.0449], ["As", 0.1277, 0.8773, 0.0403], ["As", 0.372, 0.6335, 0.0482], ["As", 0.6244, 0.3897, 0.0414], ["As", 0.8763, 0.1177, 0.0353], ["As", 0.6126, 0.8827, 0.0482], ["As", 0.8752, 0.6351, 0.0374], ["Ga", 0.0212, 0.1832, 0.9802], ["Ga", 0.2735, 0.9894, 0.9995], ["Ga", 0.0375, 0.7333, 0.9945], ["Ga", 0.2458, 0.5119, 0.0079], ["Ga", 0.4662, 0.2894, 0.0071], ["Ga", 0.7309, 0.9857, 0.9989], ["Ga", 0.4795, 0.7715, 0.0041], ["Ga", 0.6866, 0.5725, 0.0052], ["O", 0.5419, 0.1758, 0.5302], ["O", 0.9562, 0.0383, 0.6693], ["O", 0.0342, 0.4761, 0.6227], ["O", 0.5459, 0.8414, 0.91], ["O", 0.8309, 0.1178, 0.7742], ["O", 0.8414, 0.9382, 0.5438], ["Si", 0.9365, 0.1382, 0.8068], ["Si", 0.4854, 0.6718, 0.5945], ["O", 0.4282, 0.5835, 0.7654], ["O", 0.1266, 0.6617, 0.8951], ["O", 0.7547, 0.8775, 0.6158], ["Al", 0.4248, 0.2977, 0.7074], ["O", 0.2353, 0.9483, 0.8055], ["O", 0.2529, 0.2175, 0.5585], ["O", 0.1231, 0.0252, 0.5493], ["O", 0.9076, 0.1341, 0.9435], ["O", 0.2316, 0.605, 0.638], ["O", 0.5925, 0.1681, 0.7836], ["Al", 0.3083, 0.0723, 0.7063], ["O", 0.7095, 0.6536, 0.6508], ["O", 0.7349, 0.8499, 0.9665], ["Si", 0.4205, 0.8145, 0.6721], ["O", 0.1357, 0.9294, 0.474], ["O", 0.2268, 0.5541, 0.734], ["O", 0.6651, 0.0537, 0.5775], ["O", 0.2833, 0.7503, 0.777], ["O", 0.4605, 0.3569, 0.7605], ["Al", 0.5886, 0.1754, 0.928], ["O", 0.3113, 0.2905, 0.9069], ["O", 0.7494, 0.1678, 0.6623], ["Si", 0.7741, 0.03, 0.8631], ["O", 0.9451, 0.2793, 0.6523], ["O", 0.6507, 0.3872, 0.6664], ["O", 0.5411, 0.849, 0.696], ["O", 0.7051, 0.2614, 0.9492], ["O", 0.3607, 0.18, 0.7381], ["O", 0.0133, 0.566, 0.4811], ["O", 0.1763, 0.0968, 0.9665], ["O", 0.483, 0.445, 0.8329], ["Si", 0.8116, 0.6313, 0.6873], ["Al", 0.372, 0.1864, 0.8723], ["Si", 0.6926, 0.6415, 0.7723], ["Si", 0.8846, 0.1482, 0.6479], ["O", 0.7131, 0.4915, 0.5922], ["O", 0.565, 0.2297, 0.6142], ["O", 0.6944, 0.0029, 0.824], ["O", 0.5738, 0.6531, 0.9803], ["Si", 0.323, 0.6521, 0.7435], ["O", 0.6898, 0.5286, 0.868], ["Si", 0.3888, 0.3929, 0.9335], ["Si", 0.3492, 0.8579, 0.8003], ["Si", 0.0011, 0.4088, 0.8211], ["O", 0.881, 0.4826, 0.8261], ["O", 0.7214, 0.2824, 0.5601], ["Al", 0.6384, 0.5049, 0.6354], ["Al", 0.9896, 0.7468, 0.5775], ["O", 0.6051, 0.7517, 0.7651], ["O", 0.869, 0.509, 0.6724], ["O", 0.508, 0.1193, 0.4543], ["O", 0.737, 0.1487, 0.8873], ["Si", 0.9981, 0.7759, 0.7167], ["O", 0.4748, 0.2607, 0.9531], ["O", 0.1018, 0.6291, 0.5674], ["O", 0.1848, 0.115, 0.4436], ["O", 0.431, 0.7703, 0.6257], ["O", 0.6965, 0.2501, 0.4748], ["O", 0.9759, 0.7566, 0.9454], ["Si", 0.0906, 0.5169, 0.7376], ["O", 0.0807, 0.4082, 0.8609], ["Si", 0.8078, 0.5859, 0.8477], ["O", 0.8536, 0.686, 0.5862], ["O", 0.4974, 0.6472, 0.8686], ["O", 0.7974, 0.8242, 0.4731], ["Si", 0.4518, 0.5145, 0.5203], ["Al", 0.3403, 0.4907, 0.6379], ["O", 0.8793, 0.3285, 0.8985], ["Si", 0.4455, 0.7688, 0.886], ["O", 0.8237, 0.4583, 0.5244], ["O", 0.3419, 0.1801, 0.8191], ["O", 0.3453, 0.9219, 0.4416], ["O", 0.9994, 0.8629, 0.6104], ["O", 0.2473, 0.4403, 0.5932], ["O", 0.2195, 0.7002, 0.478], ["O", 0.06, 0.4225, 0.7021], ["O", 0.3116, 0.152, 0.6605], ["O", 0.423, 0.6253, 0.554], ["O", 0.9073, 0.0601, 0.8467], ["O", 0.334, 0.7384, 0.9145], ["O", 0.3591, 0.4092, 0.9831], ["Si", 0.6631, 0.9037, 0.9289], ["O", 0.7726, 0.6752, 0.8106], ["Si", 0.4982, 0.4751, 0.7851], ["Al", 0.1035, 0.6658, 0.5082], ["Al", 0.2093, 0.0915, 0.8257], ["O", 0.3462, 0.4217, 0.5209], ["O", 0.2225, 0.1114, 0.8779], ["Al", 0.4482, 0.2087, 0.7808], ["O", 0.9132, 0.378, 0.4527], ["O", 0.6328, 0.5154, 0.7817], ["O", 0.9336, 0.007, 0.4812], ["O", 0.3573, 0.7203, 0.7019], ["O", 0.985, 0.5232, 0.9341], ["O", 0.2985, 0.5075, 0.9201], ["Si", 0.5478, 0.5149, 0.8711], ["Si", 0.8047, 0.9475, 0.4954], ["O", 0.0865, 0.3839, 0.527], ["O", 0.5052, 0.1395, 0.8852], ["O", 0.0725, 0.0863, 0.7961], ["O", 0.0209, 0.6397, 0.7301], ["Si", 0.0433, 0.9353, 0.6493], ["O", 0.89, 0.6607, 0.878], ["Si", 0.2536, 0.0813, 0.5514], ["O", 0.0039, 0.8572, 0.7566], ["O", 0.7544, 0.6102, 0.7302], ["Al", 0.013, 0.3932, 0.9086], ["O", 0.6893, 0.0257, 0.4897], ["O", 0.8767, 0.0922, 0.6022], ["Si", 0.7102, 0.4243, 0.5499], ["O", 0.6163, 0.7176, 0.5836], ["O", 0.7574, 0.9192, 0.8922], ["Si", 0.7874, 0.9895, 0.5868], ["O", 0.3555, 0.9449, 0.668], ["O", 0.4878, 0.5518, 0.6247], ["Si", 0.5661, 0.8728, 0.7439], ["Si", 0.6077, 0.1464, 0.4874], ["Al", 0.2272, 0.3603, 0.5457], ["O", 0.3693, 0.4054, 0.6781], ["O", 0.6276, 0.0327, 0.9508], ["Si", 0.1485, 0.5423, 0.6048], ["Al", 0.0408, 0.9423, 0.5172], ["Si", 0.6201, 0.1883, 0.5713], ["O", 0.1866, 0.6373, 0.9728], ["O", 0.8762, 0.7578, 0.6902], ["O", 0.0892, 0.2899, 0.9395], ["O", 0.1568, 0.0057, 0.634], ["O", 0.5802, 0.4555, 0.5305], ["O", 0.5401, 0.2072, 0.693], ["Si", 0.8158, 0.2245, 0.9218], ["O", 0.6768, 0.6078, 0.442], ["O", 0.3375, 0.0238, 0.5875], ["Si", 0.2929, 0.0374, 0.6329], ["O", 0.0813, 0.8368, 0.6829], ["O", 0.0231, 0.791, 0.5271], ["O", 0.5088, 0.4397, 0.9101], ["Si", 0.6294, 0.2477, 0.6589], ["O", 0.1936, 0.0037, 0.7268], ["Al", 0.1959, 0.1904, 0.924], ["Si", 0.2553, 0.0053, 0.4684], ["Si", 0.976, 0.4168, 0.6624], ["O", 0.4443, 0.9148, 0.768], ["Si", 0.2379, 0.6352, 0.9248], ["Si", 0.9906, 0.6511, 0.9131], ["Si", 0.694, 0.0713, 0.7811], ["Al", 0.9587, 0.4293, 0.5045], ["O", 0.0686, 0.4601, 0.7813], ["O", 0.3191, 0.0461, 0.5087], ["O", 0.4029, 0.8395, 0.8447], ["O", 0.4531, 0.5707, 0.4759], ["O", 0.9613, 0.2747, 0.8104], ["O", 0.6635, 0.9749, 0.7463], ["Al", 0.1146, 0.957, 0.766], ["O", 0.3826, 0.8844, 0.9818], ["Si", 0.7395, 0.7369, 0.6073]]}, "structure_after_r2scan": {"lattice_angstrom": [[11.336, 0.0, 0.0], [0.0, 11.336, 0.0], [0.0, 0.0, 33.099]], "sites_fractional": [["Ga", 0.0258, 0.0027, 0.4329], ["Ga", 0.2412, 0.2221, 0.414], ["Ga", 0.9856, 0.4904, 0.429], ["Ga", 0.2621, 0.7513, 0.4315], ["Ga", 0.4815, 0.9891, 0.4189], ["Ga", 0.7827, 0.2748, 0.4327], ["Ga", 0.5314, 0.5289, 0.4314], ["Ga", 0.7352, 0.7319, 0.4294], ["As", 0.1297, 0.3827, 0.3869], ["As", 0.3809, 0.123, 0.3741], ["As", 0.123, 0.8635, 0.3859], ["As", 0.3848, 0.6283, 0.3875], ["As", 0.6344, 0.378, 0.3893], ["As", 0.8852, 0.125, 0.3908], ["As", 0.6282, 0.8719, 0.3857], ["As", 0.8761, 0.625, 0.3861], ["Ga", 0.0008, 0.2498, 0.3435], ["Ga", 0.2409, 0.9911, 0.3404], ["Ga", 0.9978, 0.7469, 0.3419], ["Ga", 0.2584, 0.5066, 0.3434], ["Ga", 0.5135, 0.2619, 0.3415], ["Ga", 0.7544, 0.0033, 0.3445], ["Ga", 0.5009, 0.7511, 0.3422], ["Ga", 0.7497, 0.4994, 0.3431], ["As", 0.125, 0.125, 0.2997], ["As", 0.375, 0.375, 0.2997], ["As", 0.125, 0.625, 0.2997], ["As", 0.375, 0.875, 0.2997], ["As", 0.625, 0.125, 0.2997], ["As", 0.875, 0.375, 0.2997], ["As", 0.625, 0.625, 0.2997], ["As", 0.875, 0.875, 0.2997], ["Ga", 0.0, 0.0, 0.2569], ["Ga", 0.25, 0.25, 0.2569], ["Ga", 0.0, 0.5, 0.2569], ["Ga", 0.25, 0.75, 0.2569], ["Ga", 0.5, 0.0, 0.2569], ["Ga", 0.75, 0.25, 0.2569], ["Ga", 0.5, 0.5, 0.2569], ["Ga", 0.75, 0.75, 0.2569], ["As", 0.125, 0.375, 0.2141], ["As", 0.375, 0.125, 0.2141], ["As", 0.125, 0.875, 0.2141], ["As", 0.375, 0.625, 0.2141], ["As", 0.625, 0.375, 0.2141], ["As", 0.875, 0.125, 0.2141], ["As", 0.625, 0.875, 0.2141], ["As", 0.875, 0.625, 0.2141], ["Ga", 0.0, 0.25, 0.1712], ["Ga", 0.25, 0.0, 0.1712], ["Ga", 0.0, 0.75, 0.1712], ["Ga", 0.25, 0.5, 0.1712], ["Ga", 0.5, 0.25, 0.1712], ["Ga", 0.75, 0.0, 0.1712], ["Ga", 0.5, 0.75, 0.1712], ["Ga", 0.75, 0.5, 0.1712], ["As", 0.125, 0.125, 0.1284], ["As", 0.375, 0.375, 0.1284], ["As", 0.125, 0.625, 0.1284], ["As", 0.375, 0.875, 0.1284], ["As", 0.625, 0.125, 0.1284], ["As", 0.875, 0.375, 0.1284], ["As", 0.625, 0.625, 0.1284], ["As", 0.875, 0.875, 0.1284], ["Ga", 0.9986, 0.995, 0.0831], ["Ga", 0.2386, 0.258, 0.0847], ["Ga", 0.9979, 0.4944, 0.0826], ["Ga", 0.2475, 0.7502, 0.0871], ["Ga", 0.4954, 0.0062, 0.0882], ["Ga", 0.7562, 0.2473, 0.0823], ["Ga", 0.5019, 0.4984, 0.0872], ["Ga", 0.7532, 0.7514, 0.0852], ["As", 0.1064, 0.3604, 0.0371], ["As", 0.3662, 0.1235, 0.046], ["As", 0.1276, 0.8656, 0.0397], ["As", 0.3723, 0.6236, 0.0484], ["As", 0.6279, 0.3824, 0.041], ["As", 0.8757, 0.1079, 0.0348], ["As", 0.6109, 0.8731, 0.0488], ["As", 0.8782, 0.6292, 0.0376], ["Ga", 0.0221, 0.1574, 0.979], ["Ga", 0.2761, 0.9745, 0.0005], ["Ga", 0.0443, 0.7162, 0.9929], ["Ga", 0.2488, 0.4969, 0.0086], ["Ga", 0.4684, 0.2756, 0.0096], ["Ga", 0.7322, 0.9685, 0.9991], ["Ga", 0.4798, 0.7588, 0.0046], ["Ga", 0.6916, 0.5649, 0.0055], ["O", 0.5501, 0.1441, 0.5328], ["O", 0.9591, 0.9938, 0.6722], ["O", 0.038, 0.4379, 0.6236], ["O", 0.5467, 0.821, 0.9099], ["O", 0.8371, 0.074, 0.7742], ["O", 0.8386, 0.9, 0.5445], ["Si", 0.9419, 0.0956, 0.8071], ["Si", 0.4936, 0.6166, 0.594], ["O", 0.4194, 0.5463, 0.7782], ["O", 0.1321, 0.6344, 0.8942], ["O", 0.7551, 0.8307, 0.6164], ["Al", 0.4019, 0.2043, 0.6901], ["O", 0.2422, 0.9092, 0.8072], ["O", 0.2471, 0.1741, 0.5703], ["O", 0.125, 0.9812, 0.5538], ["O", 0.909, 0.1046, 0.9427], ["O", 0.2389, 0.5597, 0.6398], ["O", 0.5972, 0.1239, 0.7806], ["Al", 0.3231, 0.9954, 0.7131], ["O", 0.7161, 0.6059, 0.6518], ["O", 0.7363, 0.8284, 0.9685], ["Si", 0.4312, 0.7554, 0.6724], ["O", 0.1415, 0.9073, 0.4756], ["O", 0.2373, 0.5064, 0.7344], ["O", 0.6652, 0.0137, 0.5819], ["O", 0.2811, 0.7158, 0.7741], ["O", 0.4528, 0.3202, 0.7688], ["Al", 0.5836, 0.1504, 0.9303], ["O", 0.3174, 0.2668, 0.9071], ["O", 0.7588, 0.1284, 0.6651], ["Si", 0.7794, 0.9946, 0.863], ["O", 0.9548, 0.2349, 0.6526], ["O", 0.6581, 0.3457, 0.6717], ["O", 0.5511, 0.8039, 0.6941], ["O", 0.7062, 0.231, 0.9475], ["O", 0.3694, 0.1235, 0.7368], ["O", 0.0246, 0.5341, 0.4827], ["O", 0.1793, 0.0748, 0.9665], ["O", 0.4898, 0.4086, 0.8412], ["Si", 0.8141, 0.5835, 0.6896], ["Al", 0.3765, 0.1649, 0.8706], ["Si", 0.6889, 0.5979, 0.7734], ["Si", 0.8915, 0.1042, 0.6495], ["O", 0.727, 0.4366, 0.5958], ["O", 0.5801, 0.2025, 0.615], ["O", 0.6983, 0.9643, 0.8244], ["O", 0.5742, 0.64, 0.9817], ["Si", 0.33, 0.6048, 0.7469], ["O", 0.7028, 0.4887, 0.8708], ["Si", 0.3927, 0.3687, 0.9355], ["Si", 0.3531, 0.8186, 0.7981], ["Si", 0.0054, 0.3673, 0.8211], ["O", 0.8881, 0.4464, 0.8247], ["O", 0.7404, 0.2342, 0.5603], ["Al", 0.6451, 0.4547, 0.6371], ["Al", 0.9938, 0.7083, 0.5779], ["O", 0.6005, 0.7086, 0.7655], ["O", 0.8772, 0.4631, 0.6759], ["O", 0.5085, 0.0977, 0.4572], ["O", 0.747, 0.1179, 0.8843], ["Si", 0.002, 0.7278, 0.7197], ["O", 0.4729, 0.2352, 0.9562], ["O", 0.1089, 0.594, 0.5689], ["O", 0.1836, 0.1, 0.4467], ["O", 0.4391, 0.7152, 0.6257], ["O", 0.697, 0.2299, 0.4756], ["O", 0.9789, 0.7299, 0.9439], ["Si", 0.1011, 0.4691, 0.7378], ["O", 0.0846, 0.3725, 0.8609], ["Si", 0.8148, 0.548, 0.8474], ["O", 0.8612, 0.6415, 0.5876], ["O", 0.5205, 0.6185, 0.8721], ["O", 0.8095, 0.8073, 0.4704], ["Si", 0.4669, 0.4533, 0.5213], ["Al", 0.3434, 0.4408, 0.637], ["O", 0.8817, 0.3017, 0.8993], ["Si", 0.4567, 0.7386, 0.8847], ["O", 0.8463, 0.4156, 0.529], ["O", 0.3493, 0.1397, 0.8178], ["O", 0.3468, 0.9092, 0.443], ["O", 0.0003, 0.8185, 0.6132], ["O", 0.2485, 0.4026, 0.5927], ["O", 0.2261, 0.6797, 0.4781], ["O", 0.0714, 0.3766, 0.7017], ["O", 0.3253, 0.0854, 0.6655], ["O", 0.4339, 0.5701, 0.5532], ["O", 0.9139, 0.0153, 0.8464], ["O", 0.3409, 0.7111, 0.9115], ["O", 0.3613, 0.3908, 0.9848], ["Si", 0.6649, 0.8785, 0.9299], ["O", 0.7723, 0.6351, 0.8106], ["Si", 0.4948, 0.4325, 0.7926], ["Al", 0.1126, 0.637, 0.5082], ["Al", 0.2171, 0.0551, 0.826], ["O", 0.3733, 0.3514, 0.5294], ["O", 0.2282, 0.0875, 0.8776], ["Al", 0.4541, 0.1717, 0.7778], ["O", 0.9162, 0.3559, 0.4528], ["O", 0.6281, 0.4754, 0.7851], ["O", 0.9404, 0.9872, 0.4851], ["O", 0.3809, 0.6602, 0.7045], ["O", 0.9923, 0.4957, 0.9341], ["O", 0.3024, 0.4817, 0.9204], ["Si", 0.5608, 0.4829, 0.8763], ["Si", 0.8102, 0.9246, 0.4961], ["O", 0.105, 0.3391, 0.5236], ["O", 0.5085, 0.1197, 0.886], ["O", 0.0785, 0.0449, 0.7969], ["O", 0.0307, 0.5924, 0.732], ["Si", 0.0437, 0.8891, 0.6523], ["O", 0.8979, 0.6267, 0.8765], ["Si", 0.2527, 0.0416, 0.5564], ["O", 0.0062, 0.8091, 0.7596], ["O", 0.7471, 0.5625, 0.7309], ["Al", 0.0161, 0.3648, 0.9086], ["O", 0.6965, 0.0048, 0.4908], ["O", 0.8798, 0.0447, 0.6046], ["Si", 0.7297, 0.3777, 0.5519], ["O", 0.6245, 0.6631, 0.5844], ["O", 0.7616, 0.8884, 0.894], ["Si", 0.7874, 0.9457, 0.5884], ["O", 0.3523, 0.8788, 0.6703], ["O", 0.4941, 0.4985, 0.6251], ["Si", 0.5714, 0.8289, 0.7422], ["Si", 0.6122, 0.1234, 0.4887], ["Al", 0.2371, 0.3111, 0.5481], ["O", 0.3625, 0.3372, 0.6724], ["O", 0.6279, 0.0082, 0.9511], ["Si", 0.1527, 0.5044, 0.6057], ["Al", 0.0464, 0.9091, 0.5179], ["Si", 0.6314, 0.1503, 0.5729], ["O", 0.1937, 0.6207, 0.9718], ["O", 0.8784, 0.7094, 0.6944], ["O", 0.0926, 0.2635, 0.9396], ["O", 0.1582, 0.9606, 0.6379], ["O", 0.6027, 0.4143, 0.5314], ["O", 0.5447, 0.1533, 0.6905], ["Si", 0.8171, 0.1939, 0.9201], ["O", 0.6437, 0.623, 0.4507], ["O", 0.3388, 0.9722, 0.5902], ["Si", 0.2954, 0.9764, 0.6358], ["O", 0.0824, 0.7888, 0.6852], ["O", 0.0287, 0.7577, 0.5283], ["O", 0.5184, 0.4196, 0.9173], ["Si", 0.6397, 0.2081, 0.661], ["O", 0.1923, 0.9515, 0.7288], ["Al", 0.2013, 0.1662, 0.9237], ["Si", 0.2565, 0.9898, 0.4704], ["Si", 0.9835, 0.373, 0.6629], ["O", 0.4408, 0.8763, 0.7617], ["Si", 0.2439, 0.6105, 0.9238], ["Si", 0.9966, 0.6225, 0.9123], ["Si", 0.6993, 0.0284, 0.7807], ["Al", 0.9752, 0.393, 0.5038], ["O", 0.0761, 0.41, 0.7808], ["O", 0.3159, 0.0273, 0.512], ["O", 0.4188, 0.7971, 0.8402], ["O", 0.4479, 0.4913, 0.4754], ["O", 0.9635, 0.2324, 0.8125], ["O", 0.6709, 0.9271, 0.7469], ["Al", 0.1155, 0.9102, 0.7692], ["O", 0.3837, 0.8707, 0.9817], ["Si", 0.7457, 0.6893, 0.6084]]}, "definitions": "The barrier for holes is the channel's valence edge less the insulator's, and that for electrons is the insulator's conduction edge less the channel's. By our own rule, the glass's valence edge passes over one filled level for every 20 anions, which in oxides usually puts it 0.2 to 0.7 eV under the highest, and with nitrogen can put it further. Its conduction edge passes over up to as many empty levels that are spread over fewer than ten atoms.", "run_times": ["r²SCAN and HSE06 on the channel's crystal in our DFT code (8 atoms): 46 s on 16 vCPUs (Intel Xeon).", "melt, quench and vibrations of the glass with PET-MAD, 6 runs (114 atoms): 998 to 3,211 s each on 4 vCPUs (AMD EPYC, Intel Xeon).", "r²SCAN relaxation of the glass in our DFT code, 6 runs (114 atoms): 89 to 119 s each on 16 vCPUs (AMD EPYC).", "levels of the glass in our DFT code, once with HSE06 and twice with dielectric-dependent PBE0, 6 runs (114 atoms): 182 to 553 s each on 16 vCPUs (AMD EPYC).", "melt and quench of the insulator on the channel with PET-MAD, 10 runs (251 atoms): 594 to 1,567 s each on 16 vCPUs (AMD EPYC, Intel Xeon).", "r²SCAN relaxation of the stack in our DFT code, 10 runs (251 atoms): 137 to 491 s each on 16 vCPUs (AMD EPYC, Intel Xeon)."]}